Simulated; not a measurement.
{"property": "hyperfine couplings of a paramagnetic defect, as ESR and ENDOR would see them", "host": "wurtzite AlN", "formula": "AlN", "defect": "a vacancy of N", "symbol": "v_N", "charge": -2, "spin_S": "1/2", "method": "Every coupling is calculated by DFT, and not measured, in the plane-wave PAW program VASP 6.6.1 (a patched build), with the tensors as in Szász, Hornos, Marsman and Gali (Phys. Rev. B 88, 075202). Each is under its method's name: the screened hybrid HSE06; DD-PBE0, an unscreened hybrid with a share of 1/ε∞ = 0.236 of exact exchange (with ε∞ from r²SCAN in our DFT code); the meta-GGA r²SCAN; or the GGA PBEsol. With less exact exchange a trapped carrier tends to spread further. The cell has 160 sites, on r²SCAN's lattice from our DFT code, with the Γ point alone, a cutoff of 400 eV and the PAW files Al_GW and N. The starting structure and the spin came from an earlier search over sites, shapes and spins, in r²SCAN and HSE06 in our DFT code. HSE06 relaxed it at that spin, aiming at forces under 0.05 eV/Å. Each method was then made self-consistent at that one structure and spin, from HSE06's orbitals. To show the one k-point's error, which is probably smaller in the hybrids, PBEsol was also run on a 2×2×2 Monkhorst–Pack mesh. The contact term includes VASP's perturbative term for the core's polarisation at N, which VASP finds with a GGA's potential in every method. It leaves out the frozen core's polarisation at Al. The calculation is scalar-relativistic, with no spin–orbit coupling, and so has no g shift and no orbital term. It has no vibrations either. Nuclear spins, moments and abundances are from EasySpin's table, after Stone (IAEA INDC(NDS)-0658 and 0650).", "lab_check": "For nuclei other than transition-metal guests' own, the method passed its check against 73 measured couplings of 45 centres: HSE06's median error in a coupling's size was 7%, with 65 within 30%. DD-PBE0's was 7%, r²SCAN's 10% and PBEsol's 19%. HSE06's median error in 16 measured quadrupole couplings' sizes was 8%, and 58 of 71 centres had the point group of their source's model. Signs weren't checked, and many of the measured values were read from abstracts or from others' tables. Another 8 measured centres have no finished calculation.", "known_error": "In tests in HSE06 on a few centres, the largest coupling of the atom with the most spin changed by up to 7% in a cell twice as large (5 centres, in SiC, AlN, Si₃N₄ and HfO₂), by up to 3% with a higher cutoff and finer grids (9 centres), and by under 1% when relaxed further (10). In the first two of those tests, weaker couplings changed by up to 11% and 6%. All of those were at the Γ point. For five more centres in smaller cells of InGaZnO₄, In₂O₃ and ZnO, three of them at a mean-value point, the higher cutoff and finer grids changed none by over 4%. In narrower gaps the spin reaches further, and the errors are larger: for Se⁺ in Si, in PBEsol, 512 sites on a mesh changed the nearest Si's coupling by about 20%, and a weaker one by over a factor of two. Each PAW file was tested on a few small radicals or free ions, against all-electron X2C in PySCF in the same functional, with the coupling's operator by our own code. Each isotope below has VASP's error in a for the worst test with s-like spin, and for the worst with pure p or d spin, whose a comes from polarisation alone, where there was such a test. Those errors are percentages of the all-electron HSE06 value, and a positive one lies on the side away from zero. With p or d spin, much of r²SCAN's and PBEsol's difference from HSE06 in a is this error in the core's treatment, so b and the atoms' spins compare the functionals more fairly. The field gradients weren't tested in that way. Quadrupole couplings of B, Zn, Ga, Ge and In may be somewhat off. Searching 61 defects again, with three times the random moves, found a lower state at 7 of their 183 stable charges (4%).", "definitions": "Couplings are for H = S·A·I, with the state's whole spin S, and include the sign of the isotope's magnetic moment. The isotropic part a is the contact term. The axial part b is half of the dipolar principal value of largest size, so an axial tensor has a + 2b along its axis and a − b across it. At g = 2, 28.0 MHz splits a line by 1 mT. Vzz is the electric field gradient's principal value of largest size, and η is |Vxx − Vyy|/|Vzz|. In the methods other than HSE06, b and Vzz are from the principal values whose axes lie nearest to HSE06's. An atom's spin is the net spin, in electrons, of all the space that is nearer to it than to any other atom, so a vacancy's is shared among its neighbours. The parts by angular momentum are those within its PAW sphere, which misses much of a diffuse orbital and can take in some of a neighbour's. Places are in Å from the defect's middle. They and the axes are in the Cartesian frame of the primitive cell below. A small v is a vacancy.", "notes": ["The quadrupole coupling of Al may be somewhat too small, through its PAW file."], "structure_in_HSE06": {"in_words": "A 4-fold site of N is empty.", "atoms_as_element_x_y_z_spin": ["Al 1.27 -0.74 0.51 0.22", "Al -1.41 -0.89 0.67 0.17", "Al 0.06 1.67 0.68 0.17", "Al 0.09 -0.05 -1.86 0.07"]}, "spin_on_all_atoms_by_element": {"HSE06": {"Al": 0.72, "N": 0.28}, "DD-PBE0": {"Al": 0.72, "N": 0.28}, "r²SCAN": {"Al": 0.71, "N": 0.28}, "PBEsol": {"Al": 0.71, "N": 0.29}, "PBEsol on the mesh": {"Al": 0.71, "N": 0.29}}, "isotopes": {"²⁷Al": {"I": "5/2", "γ/2π_MHz/T": 11.103, "Q_barn": 0.1466, "natural_abundance_percent": 100.0, "tests_on_radicals": {"with s-like spin": {"all_electron_a_in_HSE06_MHz": 640, "VASP's_error_percent": {"HSE06": -1, "r²SCAN": -5, "PBEsol": 0}}, "with pure p spin": {"all_electron_a_in_HSE06_MHz": -118, "VASP's_error_percent": {"HSE06": 4, "r²SCAN": 11, "PBEsol": -4}}, "VASP's_error_in_b_in_HSE06_percent": 0}}, "¹⁴N": {"I": "1", "γ/2π_MHz/T": 3.078, "Q_barn": 0.02044, "natural_abundance_percent": 99.632, "tests_on_radicals": {"with s-like spin": {"all_electron_a_in_HSE06_MHz": 127, "VASP's_error_percent": {"HSE06": 2, "r²SCAN": 13, "PBEsol": 5}}, "with pure p spin": {"all_electron_a_in_HSE06_MHz": 26.2, "VASP's_error_percent": {"HSE06": 6, "r²SCAN": 67, "PBEsol": 22}}, "VASP's_error_in_b_in_HSE06_percent": 3}}}, "about_the_shells": "No symmetry was imposed on the runs. The approximate point group has those of the crystal's operations that keep the nearby atoms within 0.07 Å (0.2 Å in a flexible network, if its bonds match), and the main spins and their couplings within 15%, in HSE06 or on a mesh if one was run. Spins and tensors are averaged over it, since the supercell and its k-point often have less symmetry than the defect. Where they split like nuclei by more than that, the group found is too low. A shell is the nuclei of one element that lie about as far from the defect's middle and whose principal values match within about 5% of the largest, by symmetry or by chance. Its values are their mean, and its place, neighbours and axis are those of one of them. Only the defect's own atoms, those with the most spin and the most strongly coupled are given, and none that lies nearly as close to the defect's image in the next cell. The values are for one frozen structure, whose spin can be gathered on fewer atoms than ESR finds. A real centre that hops or tunnels between like distortions shows their average, and one on another of the host's sites may differ.", "approximate_point_group": "Cs", "shells": [{"nucleus": "²⁷Al", "count": 2, "place_Å": "-1.41 -0.89 0.67", "from_the_nearest_atom_with_the_most_spin_Å": 2.69, "neighbours": "3 N at 1.95 to 1.96 Å", "spin_on_each_atom": {"HSE06": 0.169, "DD-PBE0": 0.169, "r²SCAN": 0.16, "PBEsol": 0.17, "PBEsol on the mesh": 0.169}, "spin_in_its_sphere_in_HSE06": {"s": 0.034, "p": 0.037, "d": 0.006}, "isotropic_a_MHz": {"HSE06": 315, "DD-PBE0": 315, "r²SCAN": 278, "PBEsol": 317, "PBEsol on the mesh": 321}, "axial_b_MHz": {"HSE06": 20.2, "DD-PBE0": 20.1, "r²SCAN": 21.6, "PBEsol": 17.2, "PBEsol on the mesh": 17.0}, "principal_values_in_HSE06_MHz": [355, 305, 284], "axis_of_b_in_HSE06": "0.97 -0.06 -0.23", "quadrupole_coupling_eQVzz/h_MHz": {"HSE06": -6.4, "DD-PBE0": -6.38, "r²SCAN": -5.7, "PBEsol": -5.84, "PBEsol on the mesh": -5.83}, "η_in_HSE06": 0.93}, {"nucleus": "²⁷Al", "count": 1, "caution": "Some of these results are doubtful; see the notes after them.", "place_Å": "0.09 -0.05 -1.86", "from_the_nearest_atom_with_the_most_spin_Å": 2.74, "neighbours": "3 N at 1.93 to 1.96 Å", "spin_on_each_atom": {"HSE06": 0.071, "DD-PBE0": 0.071, "r²SCAN": 0.085, "PBEsol": 0.062, "PBEsol on the mesh": 0.064}, "spin_in_its_sphere_in_HSE06": {"s": 0.004, "p": 0.008, "d": 0.004}, "isotropic_a_MHz": {"HSE06": 33.5, "DD-PBE0": 32.1, "r²SCAN": 73.1, "PBEsol": 4.44, "PBEsol on the mesh": 9.53}, "axial_b_MHz": {"HSE06": -4.75, "DD-PBE0": -4.7, "r²SCAN": -8.42, "PBEsol": -2.52, "PBEsol on the mesh": -2.73}, "principal_values_in_HSE06_MHz": [40.9, 35.5, 24.0], "axis_of_b_in_HSE06": "0.76 -0.44 0.48", "quadrupole_coupling_eQVzz/h_MHz": {"HSE06": -9.3, "DD-PBE0": -9.26, "r²SCAN": -8.23, "PBEsol": -7.93, "PBEsol on the mesh": -8.0}, "η_in_HSE06": 0.26, "notes_on_the_results": {"caution": ["Between the one k-point and the mesh, PBEsol differs by over a third in this shell's largest hyperfine coupling, so every method is rough there."]}}, {"nucleus": "²⁷Al", "count": 1, "role": "the one with the most spin in HSE06", "place_Å": "1.27 -0.74 0.51", "neighbours": "3 N at 2.02 to 2.04 Å", "spin_on_each_atom": {"HSE06": 0.223, "DD-PBE0": 0.222, "r²SCAN": 0.219, "PBEsol": 0.202, "PBEsol on the mesh": 0.199}, "spin_in_its_sphere_in_HSE06": {"s": 0.001, "p": 0.042, "d": 0.025}, "isotropic_a_MHz": {"PBEsol": 7.74, "PBEsol on the mesh": 5.11}, "axial_b_MHz": {"HSE06": -15.0, "DD-PBE0": -14.9, "r²SCAN": -20.4, "PBEsol": -10.3, "PBEsol on the mesh": -10.6}, "principal_values_in_HSE06_MHz": [-35.7, 22.7, -4.24], "quadrupole_coupling_eQVzz/h_MHz": {"HSE06": 2.64, "DD-PBE0": 2.68, "r²SCAN": 1.87, "PBEsol": 3.11, "PBEsol on the mesh": 2.82}, "η_in_HSE06": 0.84}, {"nucleus": "²⁷Al", "count": 2, "place_Å": "1.56 4.50 0.60", "from_the_nearest_atom_with_the_most_spin_Å": 5.24, "neighbours": "4 N at 1.86 to 1.90 Å", "spin_on_each_atom": {"HSE06": 0.01, "DD-PBE0": 0.01, "r²SCAN": 0.011, "PBEsol": 0.011, "PBEsol on the mesh": 0.011}, "spin_in_its_sphere_in_HSE06": {"s": 0.003, "p": 0.004, "d": 0.001}, "isotropic_a_MHz": {"HSE06": 28.7, "DD-PBE0": 28.9, "r²SCAN": 30.2, "PBEsol": 33.0, "PBEsol on the mesh": 32.8}, "axial_b_MHz": {"HSE06": 1.7, "DD-PBE0": 1.71, "r²SCAN": 1.77, "PBEsol": 1.76, "PBEsol on the mesh": 1.69}, "principal_values_in_HSE06_MHz": [32.1, 27.2, 26.9], "axis_of_b_in_HSE06": "-0.23 0.81 0.53", "quadrupole_coupling_eQVzz/h_MHz": {"HSE06": -3.2, "DD-PBE0": -3.21, "r²SCAN": -3.11, "PBEsol": -3.04, "PBEsol on the mesh": -3.03}, "η_in_HSE06": 0.58}, {"nucleus": "¹⁴N", "count": 2, "place_Å": "1.56 2.73 0.02", "from_the_nearest_atom_with_the_most_spin_Å": 3.51, "neighbours": "4 Al at 1.86 to 1.95 Å", "spin_on_each_atom": {"HSE06": 0.057, "DD-PBE0": 0.057, "r²SCAN": 0.059, "PBEsol": 0.056, "PBEsol on the mesh": 0.056}, "spin_in_its_sphere_in_HSE06": {"s": 0.009, "p": 0.03}, "isotropic_a_MHz": {"HSE06": 27.0, "DD-PBE0": 27.0, "r²SCAN": 28.9, "PBEsol": 26.0, "PBEsol on the mesh": 26.5}, "core's_part_of_a_in_HSE06_MHz": -1.84, "axial_b_MHz": {"HSE06": 2.34, "DD-PBE0": 2.34, "r²SCAN": 2.44, "PBEsol": 2.26, "PBEsol on the mesh": 2.24}, "principal_values_in_HSE06_MHz": [31.7, 24.7, 24.6], "axis_of_b_in_HSE06": "0.36 0.92 -0.13", "quadrupole_coupling_eQVzz/h_MHz": {"HSE06": -0.22, "DD-PBE0": -0.22, "r²SCAN": -0.22, "PBEsol": -0.22, "PBEsol on the mesh": -0.21}, "η_in_HSE06": 0.83}, {"nucleus": "¹⁴N", "count": 1, "place_Å": "1.57 -0.91 2.52", "from_the_nearest_atom_with_the_most_spin_Å": 2.04, "neighbours": "4 Al at 1.85 to 2.04 Å", "spin_on_each_atom": {"HSE06": 0.04, "DD-PBE0": 0.04, "r²SCAN": 0.059, "PBEsol": 0.025, "PBEsol on the mesh": 0.026}, "spin_in_its_sphere_in_HSE06": {"s": 0.005, "p": 0.017}, "isotropic_a_MHz": {"HSE06": 14.7, "DD-PBE0": 14.5, "r²SCAN": 26.5, "PBEsol": 6.2, "PBEsol on the mesh": 6.91}, "core's_part_of_a_in_HSE06_MHz": -1.08, "axial_b_MHz": {"HSE06": 0.99, "DD-PBE0": 0.98, "r²SCAN": 1.75, "PBEsol": 0.41, "PBEsol on the mesh": 0.42}, "principal_values_in_HSE06_MHz": [16.7, 14.2, 13.1], "axis_of_b_in_HSE06": "0.55 -0.32 0.77", "quadrupole_coupling_eQVzz/h_MHz": {"HSE06": 0.33, "DD-PBE0": 0.33, "r²SCAN": 0.34, "PBEsol": 0.36, "PBEsol on the mesh": 0.37}, "η_in_HSE06": 0.38}, {"nucleus": "¹⁴N", "count": 2, "place_Å": "1.54 -2.67 0.00", "from_the_nearest_atom_with_the_most_spin_Å": 2.02, "neighbours": "4 Al at 1.87 to 2.02 Å", "spin_on_each_atom": {"HSE06": 0.026, "DD-PBE0": 0.027, "r²SCAN": 0.021, "PBEsol": 0.031, "PBEsol on the mesh": 0.029}, "spin_in_its_sphere_in_HSE06": {"s": 0.004, "p": 0.013}, "isotropic_a_MHz": {"HSE06": 13.4, "DD-PBE0": 13.5, "r²SCAN": 10.9, "PBEsol": 15.4, "PBEsol on the mesh": 15.7}, "core's_part_of_a_in_HSE06_MHz": -0.71, "axial_b_MHz": {"HSE06": 1.13, "DD-PBE0": 1.14, "r²SCAN": 1.09, "PBEsol": 1.22, "PBEsol on the mesh": 1.1}, "principal_values_in_HSE06_MHz": [15.7, 12.4, 12.2], "axis_of_b_in_HSE06": "-0.65 0.72 0.26", "quadrupole_coupling_eQVzz/h_MHz": {"HSE06": -0.4, "DD-PBE0": -0.4, "r²SCAN": -0.4, "PBEsol": -0.41, "PBEsol on the mesh": -0.39}, "η_in_HSE06": 0.98}, {"nucleus": "²⁷Al", "count": 2, "place_Å": "3.08 -3.55 0.58", "from_the_nearest_atom_with_the_most_spin_Å": 3.35, "neighbours": "4 N at 1.87 to 1.91 Å", "spin_on_each_atom": {"HSE06": 0.005, "DD-PBE0": 0.005, "r²SCAN": 0.004, "PBEsol": 0.006, "PBEsol on the mesh": 0.006}, "spin_in_its_sphere_in_HSE06": {"s": 0.001, "p": 0.002}, "isotropic_a_MHz": {"HSE06": 12.9, "DD-PBE0": 13.1, "r²SCAN": 10.2, "PBEsol": 17.2, "PBEsol on the mesh": 17.5}, "axial_b_MHz": {"HSE06": 0.85, "DD-PBE0": 0.86, "r²SCAN": 0.74, "PBEsol": 1.02, "PBEsol on the mesh": 1.0}, "principal_values_in_HSE06_MHz": [14.6, 12.2, 11.9], "axis_of_b_in_HSE06": "0.70 -0.41 0.58", "quadrupole_coupling_eQVzz/h_MHz": {"HSE06": -3.54, "DD-PBE0": -3.54, "r²SCAN": -3.42, "PBEsol": -3.34, "PBEsol on the mesh": -3.34}, "η_in_HSE06": 0.5}], "agreement_between_methods": {"about": "Each is against HSE06. The overlap is 1 − Σ|s − s′|/Σ(|s| + |s′|) over all atoms, and is 1 where their spins are the same. The counts and the mean are over the shells above that have a principal value of 5 MHz or more in HSE06, and the mean is of the changes' sizes, in the principal value whose axis lies nearest to that of HSE06's largest. DD-PBE0 has nearly HSE06's share of exact exchange in this host, so their agreement is little test.", "DD-PBE0": {"overlap_of_the_atoms'_spins": 1.0, "shells_with_the_same_sign_of_a": "8 of 8", "same_strongest_shell": true, "mean_change_in_the_largest_principal_value_percent": 1}, "r²SCAN": {"overlap_of_the_atoms'_spins": 0.93, "shells_with_the_same_sign_of_a": "8 of 8", "same_strongest_shell": true, "mean_change_in_the_largest_principal_value_percent": 38}, "PBEsol": {"overlap_of_the_atoms'_spins": 0.94, "shells_with_the_same_sign_of_a": "7 of 8", "same_strongest_shell": true, "mean_change_in_the_largest_principal_value_percent": 34}}, "host_crystal": {"space_group": "P6_3mc", "primitive_cell_Å": ["3.1071 0.0000 0.0000", "-1.5536 2.6908 0.0000", "0.0000 0.0000 4.9789"], "supercell_matrix": [[-4, 0, 0], [1, -2, 2], [2, 5, 0]], "nearest_image_Å": 12.4}, "run_times": ["a rough start in PBEsol or PBEsol+U, an HSE06 relaxation, and the couplings in HSE06 and then in the three other methods, and in PBEsol on a mesh, in VASP (159 atoms): 4,168 s on 16 vCPUs (AMD EPYC)."]}